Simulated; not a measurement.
{"formula": "Ba2NiRhO6", "space_group": "Fm-3m", "property": "dielectric response", "method": {"name": "r²SCAN+U (U = 2.4 eV on Ni) finite displacements for the vibrations and the Born charges, by forces and Berry phases, and PBEsol+U (U = 6.2 eV on Ni and 3.5 eV on Rh) perturbation theory for the electronic permittivity, at 0 K, in its magnetic order and averaged over that order's domains", "program": "dft", "known_error": "In our tests on magnetic insulators, nearly all with a U, PBEsol's electronic permittivity on its own structures was typically 17% above the measured one (17 crystals, whose mean errors ran from 5 to 40%), and in CrN, where it stood in as it does here, both permittivities were about 35% above those of one measured film, but no tested crystal had a moment on a 4d or 5d metal."}, "notes": ["The remaining notes are on the crystal's structure and ground state.", "r²SCAN+U can choose the wrong magnetic order, or give one to a crystal that really has none."], "caution": "Some of these results are doubtful; see the notes after them.", "values": {"static_permittivity": null, "electronic_permittivity": null, "ionic_permittivity": null, "refractive_index": null, "principal_refractive_indices": null, "birefringence": null, "reflectance_below_the_gap": null, "electronic_polarisability_Å3_per_formula_unit": null, "static_permittivity_tensor": null, "electronic_permittivity_tensor": null, "born_charges_e": null, "infrared_active_frequencies_cm-1": null, "permittivity_that_each_adds": null, "other_optical_frequencies_cm-1": null, "highest_polar_longitudinal_frequency_cm-1": null}, "structure": {"cell": {"a": 8.026}, "sites": [["Ba", "8c", 0.25, 0.25, 0.25], ["Ni", "4a", 0, 0, 0], ["Rh", "4b", 0.5, 0.5, 0.5], ["O", "24e", 0.2581, 0, 0]], "relaxed_in": "r²SCAN+U (U = 2.4 eV on Ni)", "starting_structure": "a calculated one from the Alexandria database"}, "ground_state": {"method": "r²SCAN+U", "program": "dft", "energy_above_hull_meV_per_atom": 19, "magnetic_order": "antiferromagnetic"}, "notes_on_the_results": {"notes": ["Perturbation theory here doesn't take r²SCAN with spin, so the electronic permittivity is PBEsol+U's, on the same structure. HSE06 gave no electronic permittivity. The response to a field didn't converge with the k-points of our usual mesh, and no finer one was run. So PBEsol stood in for HSE06, with a U of 6.2 eV on Ni and 3.5 eV on Rh. In our tests PBEsol+U's value was 8 to 34% above HSE06's in seven magnets, and 81% in one with a narrow gap, so it doesn't compare well with another crystal's in HSE06.", "The numbers that follow are only as calculated, and are too unsure to count as results. In PBEsol+U the least direct gap is only 0.17 eV, under our limit of 0.3 eV, below which the response to a field may not be converged.", "Electronic permittivity ε∞, with the ions held: 13.28. Well below the gap and above the vibrations, the mean gives a refractive index of 3.644.", "Born charges in e, as means over directions: Ba +2.83, Ni +3.21, Rh +6.25, O −2.52 (principal values −4.15, −1.70 and −1.70).", "Static permittivity, with the ions free and the cell held: 26.8. Of the 13.5 that the ions add to the mean permittivity, 5.46 comes from the vibration at 212 cm⁻¹ (kinetic energy 72% Ni and 18% O), 3.15 from that at 144 cm⁻¹ (48% Ba, 20% Rh, 16% Ni and 16% O) and 2.43 from that at 544 cm⁻¹ (87% O and 13% Rh). The polar vibrations' mean frequency, weighted by what each adds and taken over inverse squares, is 211 cm⁻¹.", "Optical vibrations at Γ, without the longitudinal shift, in cm⁻¹: 124 (×3), 144* (×3), 144 (×3), 212* (×3), 283 (×3), 364* (×3), 378 (×3), 469 (×2), 544* (×3), 666. Those marked * are infrared-active. The lowest optical vibration's kinetic energy is 100% Ba, and the highest one's 100% O. With the field that a long polar wave brings, the polar vibrations reach 602 cm⁻¹ at most, so the highest frequency is still the 666 of one that isn't polar.", "A comparison in PBEsol, with a U of 6.2 eV on Ni and 3.5 eV on Rh, on the crystal relaxed again, gave no result. In PBEsol+U the least direct gap is only 0.21 eV, under our limit of 0.3 eV, below which the response to a field may not be converged. That relaxation, and any run in PBEsol with phonons or Berry phases, count in this record's times, but not in its values.", "The remaining notes are on the crystal's structure and ground state.", "In its magnetic order, a distortion shifts atoms by up to 0.01 Å, which is averaged out in the structure that is given.", "The crystal has moments on Rh, which has no U, and in our tests on such compounds the gap in r²SCAN+U was typically a third of HSE06's.", "The ground state leaves out spin–orbit coupling, which is strong on Rh, and can change or remove the moments, and with them the order and any gap."]}, "run_times": {"this_property": ["r²SCAN+U finite-difference Γ-point phonons with their ground state (40 atoms, 100 k-points, spin-polarised): 18 min on 16 vCPUs (AMD EPYC).", "r²SCAN+U single point with Berry-phase polarisation, 21 runs (40 atoms, 147 k-points, spin-polarised): 29 s to 3.7 min each on 16 vCPUs (AMD EPYC), summing to 36 min.", "HSE06 single point (40 atoms, 16 k-points, spin-polarised): 77 s on 16 vCPUs (AMD EPYC).", "HSE06 DFPT permittivity and Born charges with their ground state (40 atoms, 16 k-points, spin-polarised): 53 min on 32 vCPUs (AMD EPYC).", "PBEsol+U single point, 4 runs (40 atoms, 16 k-points, spin-polarised): 19 to 44 s each on 4 vCPUs (AMD EPYC), summing to 2.1 min.", "PBEsol+U single point, 3 runs (40 atoms, spin-polarised): from 17 s (100 k-points) to 30 s (128 k-points) on 16 vCPUs (AMD EPYC), summing to 68 s.", "PBEsol+U search for the lowest filling of the orbitals (40 atoms, 9 k-points, spin-polarised, light settings): 37 s on 4 vCPUs (AMD EPYC).", "PBEsol+U single point with band energies, 4 runs (40 atoms, 100 k-points, spin-polarised): from 19 s (bands at 3 k-points) to 47 s (bands at 40 k-points) on 16 vCPUs (AMD EPYC), summing to 2.1 min.", "PBEsol+U DFPT permittivity and Born charges with their ground state (40 atoms, 100 k-points, 400-point k-mesh for the field's response in a reduced basis, spin-polarised): 18 min on 32 vCPUs (AMD EPYC).", "PBEsol+U relaxation (40 atoms, 36 k-points, spin-polarised, 6 steps): 25 s on 16 vCPUs (AMD EPYC).", "Together these used 54 vCPU-hours."]}}